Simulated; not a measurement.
{"material": "amorphous SiO₂/largely crystalline HfO₂ with an oxide layer of 75% V and 25% Y", "family": "dipole layers between amorphous silica and largely crystalline hafnia", "design": {"dopant": "V", "codopant": "Y", "share": 25}, "added_cations_1e14_per_cm2": {"V": 5.44, "Y": 1.81}, "method": "Learned potentials made this structure. NEP89 quenched the two films, and PET-MAD relaxed them, and then, with every mass set to 25 u, melted the middle of the stack at 5000 K, held it at 3200 K for 4.5 ps, cooled it to 1400 K in 9 ps and then to 100 K, and relaxed it. r²SCAN at 500 eV (PAW, Γ point, dipole correction) then relaxed it for up to 12 steps, towards 0.12 eV/Å. Atoms tagged 0 stayed where the potentials put them, and those tagged 2 moved as one body. The undoped stacks' and crystalline oxides' values were calculated beforehand in the DFT code, with the same PAW files. A threshold shift is the vacuum step of a blank, which is the same stack with a layer of HfO₂, less this stack's.", "check_against_measurements": "This method missed its check: for six elements, differences between mean shifts were 0.32 V off, where 0.25 was allowed and predicting no change gives 0.44. That supports a large change's direction, and not its size. The other quantities are unchecked. No measured shift was compared for V. Measured with Y alone, in other stacks: −0.14 V for 0.1 nm of its oxide, and −0.22 V for 0.7 nm (Zheng et al., IEEE Transactions on Electron Devices, 2022).", "limits": "There is no silicon channel, gate metal or fixed charge, and the layer was put at the interface by hand. The potentials have no explicit long-range electrostatics. PET-MAD's energies favour large dipoles more than r²SCAN's do, so it probably exaggerates differences between layers. The slab's free faces can set its gap. The melt's height is fixed by an assumed volume for each oxide, which the added thickness mostly repeats.", "note": "This is one small glass. Its step scatters from glass to glass by 0.6 to 1.2 V, depending on the layer, so only the mean of many is a prediction. A state's shares are as the DFT code divides it among the atoms, and another division would give other shares.", "zero_of_the_shifts": "The blank only adds HfO₂ to HfO₂, which should shift nothing, yet its vacuum step lies 0.26 ± 0.05 V from that of the stack with no layer, for an unknown cause. So the zero of these shifts is unsure by about that much, and those from the blank were mostly more negative than the measured ones.", "threshold_shift_of_all_cells_V": {"mean": -0.318, "standard_error": 0.074, "cells": 126, "mean_from_the_stack_with_no_layer": -0.05}, "r2SCAN": {"vacuum_step_hafnia_less_silica_eV": -0.568, "slab_gap_eV": 1.396, "highest_filled_state_shares": {"O": 0.96, "Si": 0.0, "Hf": 0.04, "V": 0.0, "Y": 0.0}, "lowest_empty_state_shares": {"O": 0.28, "Si": 0.01, "Hf": 0.01, "V": 0.7, "Y": 0.0}, "threshold_shift_V": -1.122, "largest_force_left_eV_per_angstrom": 0.113, "dopants": {"V": {"effective_coordination_number": 3.9, "oxygen_bond_angstrom": 1.712, "share_of_its_oxygens_on_Si": 0.18, "share_of_its_oxygens_on_Hf": 0.55}, "Y": {"effective_coordination_number": 4.34, "oxygen_bond_angstrom": 2.207, "share_of_its_oxygens_on_Si": 0.33, "share_of_its_oxygens_on_Hf": 0.33}}, "Si_O_Si_bridges": 43, "oxygens_on_one_Si": 10, "O_O_bonds": 0}, "structure_from_the_learned_potentials": {"cell_angstrom": [10.5, 10.5, 30.0], "elements": "O O O O O O O O O Si O O Si Si O Si Si Si O O O O O O O Si O O O O O Si O O O O O O O O O O Si Si Si O Si O O O Si O O O Si Si O O Si Si Si O Si O Si Si O O Si O Si Si O Hf O O O O O O O Hf Hf O O O Hf Hf O Hf O O O Hf Hf O Hf O O O Hf O O O O O O Hf O O O O Hf O O Hf O Hf Hf O O O O Hf O Hf O O O O O Hf O Hf Hf O Hf Hf O Hf O Hf O O O O O V O O O V V Y V O O Y O O O O O O V O O V O O", "tags": "10010001001010111010110111011000110111100011001000000010111011111011000022212112122111212112221111111212121121222111112212211211122222122122212211111111111111111111111111", "positions_angstrom": [[3.549, 2.572, 9.861], [7.977, 2.748, 6.967], [0.426, 9.484, 7.549], [1.298, 8.39, 10.526], [2.584, 2.646, 5.839], [4.185, 0.449, 6.3], [9.515, 9.741, 5.362], [1.668, 5.711, 10.003], [2.039, 4.202, 7.866], [7.746, 1.691, 8.162], [9.38, 1.8, 11.664], [6.371, 1.012, 7.706], [2.476, 1.376, 9.575], [0.568, 9.525, 5.923], [5.937, 3.236, 14.109], [5.408, 5.409, 9.658], [1.327, 5.101, 11.452], [9.56, 9.828, 8.337], [5.862, 9.236, 10.896], [1.297, 8.131, 5.425], [8.567, 5.96, 10.322], [2.942, 0.014, 10.28], [8.597, 4.931, 5.725], [10.4, 4.336, 11.34], [7.565, 2.164, 9.694], [9.605, 2.81, 16.084], [0.085, 3.268, 6.337], [1.111, 9.906, 15.076], [9.007, 5.803, 13.004], [8.351, 9.051, 7.582], [9.152, 0.88, 8.167], [5.559, 10.349, 6.958], [4.241, 2.237, 12.328], [10.422, 7.56, 18.323], [2.138, 6.81, 7.601], [1.106, 1.818, 10.338], [9.501, 9.372, 9.88], [5.008, 4.5, 10.971], [9.541, 9.409, 17.088], [9.245, 4.48, 8.309], [2.243, 1.184, 7.992], [7.773, 6.522, 7.676], [8.935, 5.008, 11.6], [2.778, 8.983, 10.817], [9.147, 3.828, 6.801], [1.614, 5.299, 5.543], [3.843, 3.394, 11.226], [8.038, 7.598, 5.34], [1.598, 0.23, 5.59], [6.657, 4.666, 8.936], [1.607, 3.85, 6.347], [4.051, 5.562, 8.859], [10.165, 6.702, 6.705], [6.602, 9.758, 5.819], [7.94, 2.316, 11.238], [1.216, 6.734, 6.266], [0.387, 10.288, 11.947], [3.261, 8.816, 12.335], [5.276, 8.484, 9.61], [2.69, 1.112, 6.422], [10.237, 6.859, 13.232], [1.118, 6.212, 12.616], [10.441, 8.984, 11.135], [3.717, 8.072, 9.869], [0.417, 1.373, 11.729], [8.066, 5.465, 8.857], [2.536, 4.109, 11.845], [9.743, 8.055, 12.237], [8.619, 6.443, 6.304], [5.19, 9.317, 8.19], [2.451, 5.576, 8.614], [8.099, 9.102, 5.97], [5.544, 4.061, 22.843], [4.074, 7.562, 24.23], [2.779, 2.315, 24.605], [0.557, 4.798, 18.493], [5.221, 9.311, 24.656], [6.682, 3.949, 18.622], [1.727, 2.165, 20.958], [8.074, 4.063, 22.653], [5.351, 6.033, 13.444], [6.661, 5.811, 23.134], [1.41, 2.314, 23.13], [2.14, 6.783, 16.774], [4.87, 6.435, 18.404], [6.751, 9.398, 20.942], [1.411, 9.313, 23.128], [0.616, 2.707, 19.24], [10.472, 2.311, 24.657], [2.806, 0.49, 20.56], [5.479, 0.402, 14.195], [2.78, 9.316, 24.603], [2.778, 5.817, 24.604], [4.074, 0.561, 24.233], [7.813, 4.143, 20.454], [2.477, 3.212, 18.031], [3.232, 1.503, 17.454], [1.404, 9.571, 20.832], [9.911, 1.511, 15.049], [5.042, 2.054, 16.814], [6.638, 5.962, 17.79], [2.824, 7.563, 22.646], [7.114, 0.63, 18.812], [5.219, 5.811, 24.656], [2.002, 2.0, 15.726], [8.028, 5.814, 24.609], [7.097, 2.282, 20.974], [0.763, 8.245, 16.324], [0.294, 4.064, 22.844], [4.353, 0.906, 19.221], [0.295, 7.564, 22.843], [10.472, 9.313, 24.656], [9.325, 7.563, 24.236], [7.99, 2.755, 16.204], [6.163, 5.193, 16.003], [3.273, 7.636, 18.419], [7.153, 8.257, 18.644], [6.756, 2.25, 17.612], [4.073, 4.061, 24.234], [8.074, 0.563, 22.651], [9.889, 0.963, 19.664], [8.03, 2.315, 24.61], [8.076, 7.562, 22.651], [5.559, 9.7, 19.27], [6.895, 5.896, 21.085], [6.662, 2.313, 23.136], [7.733, 7.368, 16.343], [4.903, 8.394, 14.88], [1.238, 1.788, 13.081], [2.824, 0.563, 22.647], [5.546, 0.563, 22.844], [9.327, 0.562, 24.234], [0.295, 0.563, 22.84], [1.409, 5.815, 23.13], [8.182, 7.403, 20.475], [5.221, 2.312, 24.66], [6.662, 9.313, 23.133], [8.192, 0.534, 20.573], [5.548, 7.562, 22.842], [9.324, 4.062, 24.237], [8.03, 9.315, 24.608], [0.326, 9.714, 19.16], [2.822, 4.063, 22.649], [10.471, 5.813, 24.658], [9.971, 6.333, 20.77], [8.226, 5.905, 19.019], [10.484, 7.285, 14.752], [0.425, 6.262, 19.341], [10.221, 2.362, 17.493], [3.565, 10.498, 15.939], [6.887, 1.467, 12.147], [5.627, 1.794, 13.276], [1.025, 1.07, 14.702], [5.197, 8.174, 12.668], [5.023, 9.72, 15.819], [3.628, 4.638, 15.075], [5.942, 6.948, 9.844], [1.773, 4.555, 16.413], [2.04, 6.678, 19.737], [9.214, 9.157, 20.294], [1.737, 0.827, 18.8], [4.807, 8.982, 17.498], [7.816, 3.859, 11.689], [6.874, 9.996, 16.33], [5.213, 4.854, 14.626], [1.87, 9.093, 17.828], [10.36, 4.11, 15.543], [7.895, 8.824, 17.087], [3.883, 8.957, 19.975], [9.581, 3.496, 20.229]]}, "structure_after_r2SCAN": {"cell_angstrom": [10.5, 10.5, 30.0], "elements": "O O O O O O O O O Si O O Si Si O Si Si Si O O O O O O O Si O O O O O Si O O O O O O O O O O Si Si Si O Si O O O Si O O O Si Si O O Si Si Si O Si O Si Si O O Si O Si Si O Hf O O O O O O O Hf Hf O O O Hf Hf O Hf O O O Hf Hf O Hf O O O Hf O O O O O O Hf O O O O Hf O O Hf O Hf Hf O O O O Hf O Hf O O O O O Hf O Hf Hf O Hf Hf O Hf O Hf O O O O O V O O O V V Y V O O Y O O O O O O V O O V O O", "tags": "10010001001010111010110111011000110111100011001000000010111011111011000022212112122111212112221111111212121121222111112212211211122222122122212211111111111111111111111111", "positions_angstrom": [[3.484, 2.698, 9.847], [7.977, 2.748, 6.967], [0.426, 9.484, 7.549], [1.316, 8.486, 10.574], [2.584, 2.646, 5.839], [4.185, 0.449, 6.3], [9.515, 9.741, 5.362], [1.658, 5.786, 9.993], [2.039, 4.202, 7.866], [7.746, 1.691, 8.162], [9.317, 1.885, 11.622], [6.371, 1.012, 7.706], [2.447, 1.466, 9.558], [0.568, 9.525, 5.923], [5.785, 3.624, 14.02], [5.421, 5.457, 9.645], [1.331, 5.263, 11.481], [9.56, 9.828, 8.337], [5.888, 9.297, 10.876], [1.297, 8.131, 5.425], [8.582, 6.044, 10.289], [2.934, 0.134, 10.299], [8.597, 4.931, 5.725], [10.413, 4.477, 11.397], [7.55, 2.246, 9.663], [9.542, 3.498, 15.937], [0.085, 3.268, 6.337], [0.955, 10.472, 15.011], [9.021, 6.0, 13.006], [8.351, 9.051, 7.582], [9.152, 0.88, 8.167], [5.559, 10.349, 6.958], [4.158, 2.359, 12.3], [10.288, 8.313, 18.254], [2.138, 6.81, 7.601], [1.039, 1.933, 10.229], [9.516, 9.418, 9.89], [5.032, 4.563, 10.976], [9.407, 10.113, 16.948], [9.245, 4.48, 8.309], [2.243, 1.184, 7.992], [7.773, 6.522, 7.676], [8.955, 5.172, 11.62], [2.793, 9.095, 10.83], [9.147, 3.828, 6.801], [1.614, 5.299, 5.543], [3.803, 3.528, 11.198], [8.038, 7.598, 5.34], [1.598, 0.23, 5.59], [6.657, 4.666, 8.936], [1.607, 3.85, 6.347], [4.051, 5.562, 8.859], [10.165, 6.702, 6.705], [6.602, 9.758, 5.819], [7.912, 2.477, 11.196], [1.216, 6.734, 6.266], [0.423, 10.459, 11.907], [3.269, 8.999, 12.353], [5.28, 8.509, 9.621], [2.69, 1.112, 6.422], [10.258, 7.05, 13.3], [1.122, 6.375, 12.652], [10.469, 9.12, 11.156], [3.714, 8.158, 9.897], [0.369, 1.531, 11.637], [8.066, 5.465, 8.857], [2.562, 4.299, 11.869], [9.776, 8.245, 12.298], [8.619, 6.443, 6.304], [5.19, 9.317, 8.19], [2.451, 5.576, 8.614], [8.099, 9.102, 5.97], [5.459, 5.034, 22.738], [3.99, 8.534, 24.126], [2.694, 3.287, 24.501], [0.495, 5.609, 18.343], [5.136, 10.284, 24.551], [6.594, 4.777, 18.566], [1.652, 3.106, 20.802], [7.989, 5.035, 22.548], [5.409, 6.505, 13.443], [6.576, 6.784, 23.029], [1.325, 3.287, 23.026], [2.125, 7.546, 16.765], [4.768, 7.242, 18.332], [6.668, 10.372, 20.848], [1.326, 10.286, 23.024], [0.53, 3.546, 19.087], [10.387, 3.284, 24.552], [2.725, 1.432, 20.471], [5.428, 0.693, 14.095], [2.695, 10.289, 24.498], [2.693, 6.79, 24.5], [3.989, 1.534, 24.128], [7.747, 5.068, 20.376], [2.38, 3.998, 17.791], [3.137, 2.272, 17.3], [1.329, 10.498, 20.757], [9.807, 2.171, 14.918], [4.951, 2.807, 16.681], [6.508, 6.703, 17.701], [2.739, 8.536, 22.541], [7.024, 1.546, 18.699], [5.134, 6.783, 24.551], [1.88, 2.597, 15.566], [7.944, 6.787, 24.505], [7.019, 3.215, 20.875], [0.667, 8.878, 16.29], [0.209, 5.036, 22.739], [4.266, 1.794, 19.133], [0.21, 8.536, 22.738], [10.388, 10.286, 24.551], [9.24, 8.535, 24.131], [7.929, 3.514, 16.082], [6.024, 5.666, 16.008], [3.178, 8.443, 18.452], [7.067, 9.16, 18.576], [6.649, 3.123, 17.489], [3.988, 5.033, 24.129], [7.99, 1.536, 22.547], [9.833, 1.83, 19.582], [7.946, 3.288, 24.506], [7.991, 8.534, 22.547], [5.467, 10.613, 19.211], [6.789, 6.838, 20.975], [6.577, 3.286, 23.031], [7.561, 8.034, 16.297], [4.678, 8.862, 15.031], [1.17, 2.107, 12.934], [2.739, 1.536, 22.542], [5.461, 1.536, 22.739], [9.242, 1.534, 24.13], [0.211, 1.536, 22.735], [1.324, 6.787, 23.025], [8.086, 8.309, 20.385], [5.136, 3.285, 24.556], [6.577, 10.285, 23.028], [8.104, 1.476, 20.474], [5.463, 8.535, 22.738], [9.239, 5.035, 24.133], [7.945, 10.288, 24.504], [0.251, 10.573, 19.106], [2.737, 5.036, 22.545], [10.386, 6.786, 24.554], [9.813, 7.152, 20.7], [8.107, 6.777, 18.911], [10.551, 7.593, 14.79], [0.278, 7.028, 19.273], [10.154, 3.084, 17.353], [3.46, 11.178, 15.83], [6.801, 1.717, 12.11], [5.574, 2.126, 13.24], [0.902, 1.629, 14.611], [5.238, 8.678, 12.839], [4.865, 10.293, 15.809], [3.553, 5.208, 14.953], [5.948, 6.99, 9.755], [1.668, 5.397, 16.248], [1.865, 7.499, 19.719], [9.123, 10.053, 20.198], [1.675, 1.639, 18.682], [4.688, 9.765, 17.514], [7.842, 4.012, 11.676], [6.726, 10.671, 16.241], [5.164, 5.3, 14.581], [1.727, 9.831, 17.767], [10.315, 4.769, 15.359], [7.776, 9.54, 16.989], [3.806, 9.832, 19.916], [9.489, 4.371, 20.051]]}, "run_times": ["melt and quench of 2 cells with the learned potential PET-MAD, 64 runs (170 atoms): 2,615 to 6,395 s each on 4 vCPUs (AMD EPYC, Intel Xeon).", "r²SCAN relaxation, 128 runs (170 atoms): 99 to 728 s each on 16 vCPUs (AMD EPYC, Intel Xeon).", "HSE06 single point, 4 runs (170 atoms): 606 to 1,028 s each on 16 vCPUs (AMD EPYC, Intel Xeon)."]}